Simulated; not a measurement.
{"formula": "Ti2Ga2Al", "space_group": "Cmc2_1", "property": "plasma frequency and Fermi velocity", "method": {"name": "r²SCAN", "program": "The DFT code and BoltzTraP2 26.3.1", "known_error": "In our tests on 28 metals, its plasma frequencies missed the measured ones by 13% in the median and were mostly too high, most of all in the magnets Fe and FeSn, at 1.7 and 2.6 times the measured."}, "notes": ["BoltzTraP2 interpolated the bands from 235 irreducible k-points. The sums over the Fermi surface are at 300 K, without spin–orbit coupling. The plasma frequency is Drude's, unscreened. All electrons are taken to have one mean free path λ, which isn't calculated. Correlations that make electrons heavier are left out."], "values": {"plasma_frequency_eV": 2.7, "rms_fermi_velocity_1e5_m_per_s": 2.8, "resistivity_times_mean_free_path_1e-16_ohm_m2": 20.7, "lowest_plasma_frequency_eV": 2.28, "highest_plasma_frequency_eV": 3.1, "resistivity_times_mean_free_path_along_best_axis_1e-16_ohm_m2": 16.3, "resistivity_times_mean_free_path_along_worst_axis_1e-16_ohm_m2": 26.1}, "structure": {"cell": {"a": 3.953, "b": 14.582, "c": 5.483}, "sites": [["Ti", "4a", 0, 0.0836, 0], ["Ti", "4a", 0, 0.2865, 0.2639], ["Ga", "4a", 0, 0.3252, 0.743], ["Ga", "4a", 0, 0.484, 0.2248], ["Al", "4a", 0, 0.1131, 0.5069]], "relaxed_in": "r²SCAN", "starting_structure": "a calculated one from the Alexandria database"}, "ground_state": {"method": "r²SCAN", "program": "dft", "energy_above_hull_meV_per_atom": 41, "magnetic_order": "none"}, "notes_on_the_results": {"notes": ["The plasma frequency is 3.10 eV along c, 2.67 along a and 2.28 along b, with a root mean square of 2.70. On their own k-mesh, these sums have 0.56 states per eV and atom at the Fermi level.", "The resistivity times λ is 16.3 × 10⁻¹⁶ Ω m² along c, 22.0 along a and 26.1 along b, with a harmonic mean of 20.7.", "The remaining notes are on the crystal's structure and ground state.", "Another structure of this formula, one from OQMD in space group P4/m, lies 33 meV per atom below the crystal."]}, "run_times": {"this_property": ["r²SCAN single point with band energies, 3 runs (10 atoms, 320 k-points): from 11 s (bands at 99 k-points) to 30 s (bands at 235 k-points) on 16 vCPUs (Intel Xeon), summing to 66 s.", "BoltzTraP2, band interpolation and Boltzmann transport, 2 runs (10 atoms, 5 bands): 3 s (99 irreducible k-points) and 3 s (235 irreducible k-points) on 4 vCPUs (AMD EPYC).", "Together these used 18 vCPU-minutes."]}}